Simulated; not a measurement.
{"formula": "LaNiNb2N4", "space_group": "Cmcm", "property": "Bader charges", "method": {"name": "r²SCAN, with Bader's analysis of the density", "program": "our DFT code", "known_error": "In our tests on over 100 crystals, our DFT code's and VASP's mean charges of an element differed by 0.01 e in the median, and by about 0.3 e at most, in perchlorates, where our DFT code's match a calculation with all the electrons."}, "notes": ["Sites are numbered by element in the order of the structure's list, and are given only where an element's atoms differ by 0.05 e or more.", "A Bader charge is not an oxidation state: in a salt it's usually smaller, and in an alloy it also counts how the atoms share the space.", "Our own script averages the atoms' charges, and gives any maximum of the density on a bond between two like atoms of a non-metal or metalloid to those atoms.", "Electrons between the atoms, as in an electride, count as an atom's unless the density has a maximum there."], "structure": {"cell": {"a": 3.239, "b": 10.733, "c": 10.805}, "sites": [["La", "4c", 0, 0.1039, 0.25], ["Ni", "4c", 0, 0.8357, 0.25], ["Nb", "8f", 0, 0.3687, 0.0563], ["N", "4a", 0, 0, 0], ["N", "4c", 0, 0.4386, 0.25], ["N", "8f", 0, 0.2703, 0.6068]], "relaxed_in": "r²SCAN", "starting_structure": "a calculated one from the Alexandria database"}, "values": {"mean_charges_e": {"La": 1.8, "Ni": 0.42, "Nb": 2.13, "N": -1.62}, "charges_of_unlike_sites_e": {"N1": -1.7, "N2": -1.56, "N3": -1.62}, "mean_basin_volumes_Å3": {"La": 16.7, "Ni": 9.3, "Nb": 10.8, "N": 11.6}}, "ground_state": {"method": "r²SCAN", "program": "our DFT code", "energy_above_hull_meV_per_atom": 65, "magnetic_order": "none"}, "run_times": {"this_property": ["Our DFT code, r²SCAN single point with Bader charges (16 atoms, 450 k-points): 23 s on 16 vCPUs (Intel Xeon)."]}}